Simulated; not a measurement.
{"material": "amorphous SiO₂/largely crystalline HfO₂ with an oxide layer of 75% Ga and 25% Nb", "family": "dipole layers between amorphous silica and largely crystalline hafnia", "design": {"dopant": "Nb", "codopant": "Ga", "share": 75}, "added_cations_1e14_per_cm2": {"Ga": 5.44, "Nb": 1.81}, "method": "Learned potentials made this structure. NEP89 quenched the two films, and PET-MAD relaxed them, and then, with every mass set to 25 u, melted the middle of the stack at 5000 K, held it at 3200 K for 4.5 ps, cooled it to 1400 K in 9 ps and then to 100 K, and relaxed it. r²SCAN at 500 eV (PAW, Γ point, dipole correction) then relaxed it for up to 12 steps, towards 0.12 eV/Å. Atoms tagged 0 stayed where the potentials put them, and those tagged 2 moved as one body. The undoped stacks' and crystalline oxides' values were calculated beforehand in the DFT code, with the same PAW files. A threshold shift is the vacuum step of a blank, which is the same stack with a layer of HfO₂, less this stack's.", "check_against_measurements": "This method missed its check: for six elements, differences between mean shifts were 0.32 V off, where 0.25 was allowed and predicting no change gives 0.44. That supports a large change's direction, and not its size. The other quantities are unchecked. No measured shift was compared for Ga. No measured shift was compared for Nb.", "limits": "There is no silicon channel, gate metal or fixed charge, and the layer was put at the interface by hand. The potentials have no explicit long-range electrostatics. PET-MAD's energies favour large dipoles more than r²SCAN's do, so it probably exaggerates differences between layers. The slab's free faces can set its gap. The melt's height is fixed by an assumed volume for each oxide, which the added thickness mostly repeats.", "note": "This is one small glass. Its step scatters from glass to glass by 0.6 to 1.2 V, depending on the layer, so only the mean of many is a prediction. A state's shares are as the DFT code divides it among the atoms, and another division would give other shares.", "zero_of_the_shifts": "The blank only adds HfO₂ to HfO₂, which should shift nothing, yet its vacuum step lies 0.26 ± 0.05 V from that of the stack with no layer, for an unknown cause. So the zero of these shifts is unsure by about that much, and those from the blank were mostly more negative than the measured ones.", "threshold_shift_of_all_cells_V": {"mean": 0.107, "standard_error": 0.062, "cells": 126, "mean_from_the_stack_with_no_layer": 0.369}, "r2SCAN": {"vacuum_step_hafnia_less_silica_eV": -1.81, "slab_gap_eV": 3.315, "highest_filled_state_shares": {"O": 0.94, "Si": 0.02, "Hf": 0.04, "Nb": 0.0, "Ga": 0.0}, "lowest_empty_state_shares": {"O": 0.35, "Si": 0.01, "Hf": 0.07, "Nb": 0.56, "Ga": 0.02}, "threshold_shift_V": 0.812, "largest_force_left_eV_per_angstrom": 0.1, "dopants": {"Ga": {"effective_coordination_number": 3.89, "oxygen_bond_angstrom": 1.846, "share_of_its_oxygens_on_Si": 0.55, "share_of_its_oxygens_on_Hf": 0.59}, "Nb": {"effective_coordination_number": 5.1, "oxygen_bond_angstrom": 1.941, "share_of_its_oxygens_on_Si": 0.18, "share_of_its_oxygens_on_Hf": 0.82}}, "Si_O_Si_bridges": 40, "oxygens_on_one_Si": 16, "O_O_bonds": 0}, "structure_from_the_learned_potentials": {"cell_angstrom": [10.5, 10.5, 29.0], "elements": "O O Si Si Si Si O Si O O O Si O O O O O O O O Si Si Si Si O O O O O O O Si O O O O O O Si O Si O O O Si Si Si Si O O Si Si Si O O O Si O O O O O O Si Si Si O O O O O O Hf O O O Hf O Hf O O Hf Hf O Hf O O O O Hf O Hf Hf O O O O O O O O O O O O O O O O Hf O O Hf Hf O Hf O O O O Hf Hf Hf O Hf Hf Hf Hf O O O O O O Hf O O O O Hf Hf O O Hf Nb O O O O Ga Ga Ga O O O O O Ga Nb Ga O O O O O Ga", "tags": "0100001111100111010100100100001000100110110110111110111110110001001100001121112222212221222111221122212121111112122221121212122112112221121121211111111111111111111111", "positions_angstrom": [[1.488, 1.186, 7.079], [3.806, 1.604, 9.858], [5.208, 3.607, 6.423], [2.001, 6.512, 8.644], [0.108, 1.765, 7.774], [2.524, 10.424, 6.853], [10.466, 5.835, 11.38], [9.553, 2.35, 12.818], [2.0, 3.269, 10.79], [1.711, 4.415, 15.473], [8.458, 3.132, 11.915], [10.142, 4.735, 8.073], [2.964, 9.984, 8.372], [8.019, 9.482, 13.702], [4.355, 9.65, 10.531], [6.732, 1.091, 12.572], [0.076, 7.246, 5.28], [0.994, 6.844, 14.714], [6.92, 10.474, 6.292], [3.667, 1.974, 12.481], [5.449, 0.636, 6.626], [6.545, 5.991, 6.565], [3.524, 6.176, 11.129], [3.738, 6.014, 6.288], [5.057, 3.62, 8.04], [6.606, 3.768, 10.054], [7.717, 6.801, 5.809], [5.443, 2.107, 5.946], [2.614, 6.814, 5.455], [1.752, 9.341, 5.921], [2.413, 6.872, 10.148], [5.653, 4.68, 9.103], [9.348, 0.839, 7.264], [1.266, 7.563, 7.648], [7.65, 9.555, 11.084], [9.539, 5.99, 7.253], [3.376, 6.123, 7.873], [4.278, 7.369, 11.866], [9.113, 5.943, 10.538], [9.103, 8.836, 6.394], [4.265, 8.979, 12.016], [0.118, 1.694, 9.375], [10.342, 3.314, 7.293], [9.917, 1.089, 11.902], [7.252, 4.085, 11.496], [9.23, 7.217, 6.209], [2.812, 1.919, 11.104], [7.055, 10.005, 12.536], [4.558, 5.299, 10.211], [9.163, 4.753, 9.383], [0.246, 0.629, 10.607], [4.172, 0.146, 9.251], [3.231, 9.442, 14.692], [7.792, 5.616, 11.459], [8.892, 7.435, 9.943], [2.097, 9.588, 15.834], [10.456, 6.898, 15.978], [7.96, 9.428, 8.489], [1.788, 0.624, 11.08], [10.116, 9.73, 10.092], [6.523, 4.466, 5.997], [3.907, 4.44, 5.86], [3.986, 0.092, 6.106], [8.64, 9.04, 9.923], [1.427, 7.761, 6.031], [8.323, 10.082, 7.062], [6.076, 3.928, 12.651], [2.64, 5.445, 12.38], [5.176, 6.732, 6.098], [1.083, 5.178, 8.684], [6.45, 5.825, 8.215], [5.37, 0.556, 8.245], [7.61, 1.647, 19.548], [2.387, 5.776, 20.184], [7.622, 4.208, 21.898], [3.05, 9.423, 13.057], [5.889, 9.468, 18.117], [6.464, 8.593, 16.332], [7.623, 7.989, 23.277], [0.628, 6.742, 21.696], [4.123, 4.214, 21.908], [5.873, 5.324, 22.181], [4.121, 7.992, 23.283], [9.452, 5.554, 20.044], [5.873, 0.08, 22.19], [0.623, 4.213, 21.907], [9.372, 1.443, 23.67], [7.546, 3.003, 18.028], [2.372, 1.448, 23.677], [4.122, 2.744, 23.301], [5.873, 1.445, 23.668], [0.725, 6.679, 19.453], [7.7, 6.832, 19.662], [10.463, 2.981, 17.02], [2.373, 9.14, 23.714], [2.372, 3.892, 23.72], [2.231, 2.599, 18.976], [9.79, 5.453, 16.358], [9.369, 3.888, 23.719], [0.625, 9.467, 21.898], [4.115, 1.495, 21.714], [6.176, 8.126, 19.526], [2.371, 6.698, 23.661], [9.301, 8.009, 15.84], [7.621, 1.49, 21.712], [9.542, 2.703, 19.602], [4.417, 0.357, 17.754], [5.775, 5.6, 19.99], [9.332, 7.977, 19.221], [5.914, 4.281, 18.388], [5.803, 2.798, 19.861], [4.111, 6.743, 21.697], [6.392, 4.664, 14.618], [0.624, 7.99, 23.282], [5.875, 9.136, 23.709], [2.373, 0.086, 22.195], [7.623, 9.463, 21.891], [3.78, 5.238, 18.143], [5.874, 5.192, 16.53], [4.121, 9.467, 21.898], [10.161, 3.696, 15.191], [0.622, 2.743, 23.302], [4.14, 1.57, 19.517], [9.374, 6.693, 23.649], [0.708, 1.384, 19.579], [9.373, 5.324, 22.181], [2.372, 5.33, 22.186], [3.982, 6.787, 19.47], [5.82, 0.288, 19.938], [5.876, 3.89, 23.72], [7.702, 10.485, 18.111], [2.455, 0.401, 20.116], [5.871, 6.696, 23.648], [0.624, 1.495, 21.715], [7.622, 2.741, 23.298], [0.84, 4.971, 18.397], [9.326, 0.289, 20.103], [9.371, 9.133, 23.707], [0.752, 7.399, 17.354], [9.358, 4.224, 18.24], [9.374, 0.08, 22.19], [2.344, 8.105, 19.1], [7.621, 6.736, 21.694], [2.303, 3.937, 17.419], [4.25, 1.651, 16.118], [5.331, 2.721, 14.879], [6.622, 6.758, 14.616], [9.384, 1.993, 14.364], [4.199, 5.595, 14.829], [1.716, 9.002, 17.52], [7.758, 8.273, 14.972], [9.307, 9.67, 18.592], [0.265, 3.511, 13.076], [8.212, 4.258, 14.774], [4.546, 7.755, 17.651], [7.674, 5.497, 18.242], [4.33, 0.122, 14.999], [2.434, 5.745, 14.347], [5.135, 6.99, 15.957], [1.094, 4.489, 11.733], [0.497, 10.313, 18.16], [2.56, 2.125, 16.127], [4.486, 2.872, 17.676], [5.631, 9.272, 12.79], [3.907, 8.005, 14.988], [5.362, 2.148, 13.016]]}, "structure_after_r2SCAN": {"cell_angstrom": [10.5, 10.5, 29.0], "elements": "O O Si Si Si Si O Si O O O Si O O O O O O O O Si Si Si Si O O O O O O O Si O O O O O O Si O Si O O O Si Si Si Si O O Si Si Si O O O Si O O O O O O Si Si Si O O O O O O Hf O O O Hf O Hf O O Hf Hf O Hf O O O O Hf O Hf Hf O O O O O O O O O O O O O O O O Hf O O Hf Hf O Hf O O O O Hf Hf Hf O Hf Hf Hf Hf O O O O O O Hf O O O O Hf Hf O O Hf Nb O O O O Ga Ga Ga O O O O O Ga Nb Ga O O O O O Ga", "tags": "0100001111100111010100100100001000100110110110111110111110110001001100001121112222212221222111221122212121111112122221121212122112112221121121211111111111111111111111", "positions_angstrom": [[1.488, 1.186, 7.079], [3.863, 1.596, 9.884], [5.208, 3.607, 6.423], [2.001, 6.512, 8.644], [0.108, 1.765, 7.774], [2.524, 10.424, 6.853], [10.532, 5.868, 11.368], [9.634, 2.354, 12.76], [2.083, 3.312, 10.694], [1.96, 4.468, 15.299], [8.57, 3.137, 11.819], [10.142, 4.735, 8.073], [2.964, 9.984, 8.372], [8.153, 9.661, 13.655], [4.452, 9.613, 10.466], [6.757, 1.138, 12.446], [0.076, 7.246, 5.28], [1.278, 6.926, 14.56], [6.92, 10.474, 6.292], [3.711, 2.079, 12.474], [5.449, 0.636, 6.626], [6.545, 5.991, 6.565], [3.581, 6.199, 11.085], [3.738, 6.014, 6.288], [5.057, 3.62, 8.04], [6.668, 3.771, 9.988], [7.717, 6.801, 5.809], [5.443, 2.107, 5.946], [2.614, 6.814, 5.455], [1.752, 9.341, 5.921], [2.446, 6.891, 10.136], [5.653, 4.68, 9.103], [9.348, 0.839, 7.264], [1.266, 7.563, 7.648], [7.763, 9.595, 11.047], [9.539, 5.99, 7.253], [3.376, 6.123, 7.873], [4.377, 7.362, 11.821], [9.179, 5.973, 10.524], [9.103, 8.836, 6.394], [4.415, 8.97, 11.948], [0.135, 1.715, 9.377], [10.342, 3.314, 7.293], [9.946, 1.05, 11.886], [7.359, 4.084, 11.4], [9.23, 7.217, 6.209], [2.858, 1.965, 11.095], [7.16, 10.074, 12.471], [4.587, 5.286, 10.2], [9.19, 4.764, 9.396], [0.294, 0.632, 10.586], [4.172, 0.146, 9.251], [3.474, 9.527, 14.574], [7.863, 5.627, 11.44], [8.958, 7.452, 9.915], [2.344, 9.718, 15.699], [10.74, 6.987, 15.809], [7.96, 9.428, 8.489], [1.827, 0.677, 11.087], [10.202, 9.732, 10.025], [6.523, 4.466, 5.997], [3.907, 4.44, 5.86], [3.986, 0.092, 6.106], [8.716, 9.055, 9.882], [1.427, 7.761, 6.031], [8.323, 10.082, 7.062], [6.182, 3.963, 12.546], [2.734, 5.445, 12.315], [5.176, 6.732, 6.098], [1.083, 5.178, 8.684], [6.45, 5.825, 8.215], [5.37, 0.556, 8.245], [7.943, 1.747, 19.353], [2.724, 5.871, 19.98], [7.965, 4.323, 21.691], [3.219, 9.481, 12.962], [6.199, 9.58, 17.967], [6.77, 8.628, 16.234], [7.966, 8.104, 23.07], [0.97, 6.857, 21.489], [4.465, 4.329, 21.701], [6.216, 5.44, 21.974], [4.464, 8.107, 23.076], [9.778, 5.668, 19.848], [6.216, 0.196, 21.983], [0.965, 4.328, 21.7], [9.715, 1.558, 23.463], [7.874, 3.105, 17.84], [2.714, 1.563, 23.47], [4.465, 2.859, 23.094], [6.216, 1.56, 23.461], [1.058, 6.776, 19.255], [8.039, 6.949, 19.454], [10.74, 3.05, 16.868], [2.716, 9.255, 23.507], [2.715, 4.008, 23.514], [2.555, 2.737, 18.816], [10.082, 5.537, 16.199], [9.712, 4.003, 23.512], [0.968, 9.582, 21.691], [4.458, 1.61, 21.507], [6.519, 8.236, 19.351], [2.714, 6.813, 23.454], [9.58, 8.086, 15.643], [7.964, 1.605, 21.505], [9.855, 2.809, 19.442], [4.719, 0.468, 17.6], [6.091, 5.704, 19.78], [9.648, 8.096, 19.016], [6.257, 4.372, 18.2], [6.138, 2.903, 19.674], [4.453, 6.858, 21.49], [6.638, 4.782, 14.434], [0.967, 8.105, 23.075], [6.217, 9.251, 23.502], [2.715, 0.201, 21.988], [7.965, 9.578, 21.684], [4.074, 5.403, 17.884], [6.184, 5.296, 16.358], [4.464, 9.582, 21.691], [10.381, 3.762, 15.044], [0.965, 2.858, 23.095], [4.452, 1.698, 19.328], [9.716, 6.808, 23.442], [1.035, 1.504, 19.365], [9.715, 5.439, 21.974], [2.715, 5.445, 21.979], [4.302, 6.888, 19.271], [6.145, 0.396, 19.755], [6.218, 4.005, 23.513], [8.017, 10.596, 17.928], [2.782, 0.52, 19.91], [6.214, 6.811, 23.441], [0.967, 1.61, 21.508], [7.965, 2.856, 23.091], [1.162, 5.069, 18.21], [9.659, 0.389, 19.9], [9.714, 9.248, 23.5], [1.049, 7.502, 17.174], [9.679, 4.33, 18.08], [9.717, 0.195, 21.984], [2.638, 8.207, 18.946], [7.964, 6.852, 21.487], [2.615, 4.045, 17.227], [4.519, 1.727, 15.975], [5.583, 2.823, 14.774], [6.833, 6.88, 14.443], [9.472, 2.069, 14.321], [4.455, 5.675, 14.704], [2.029, 9.1, 17.372], [8.008, 8.348, 14.832], [9.627, 9.786, 18.376], [0.397, 3.475, 12.959], [8.472, 4.438, 14.553], [4.812, 7.937, 17.51], [8.001, 5.598, 18.052], [4.588, 0.206, 14.837], [2.692, 5.806, 14.218], [5.39, 7.073, 15.84], [1.176, 4.52, 11.639], [0.821, 10.423, 17.981], [2.827, 2.195, 16.019], [4.79, 2.991, 17.506], [5.79, 9.24, 12.709], [4.142, 8.086, 14.884], [5.434, 2.228, 12.932]]}, "run_times": ["melt and quench of 2 cells with the learned potential PET-MAD, 64 runs (166 atoms): 2,062 to 4,913 s each on 4 vCPUs (AMD EPYC, Intel Xeon).", "r²SCAN relaxation, 128 runs (166 atoms): 105 to 1,262 s each on 16 vCPUs (AMD EPYC, Intel Xeon).", "HSE06 single point, 4 runs (166 atoms): 441 to 734 s each on 16 vCPUs (AMD EPYC)."]}